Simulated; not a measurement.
{"formula": "La2Pd2Ag3", "space_group": "C2/m", "property": "orbital make-up of the electronic states", "method": {"name": "r²SCAN, with Löwdin's projections of the states", "program": "our DFT code", "known_error": "In our tests on 61 crystals, our DFT code and VASP agreed within 0.05 eV on a centre and 1 point on a share nine times in ten, but another choice of orbitals often changes a share by 10 to 60% of itself, and typically moves a centre by 0.1 eV, or by 0.3 for an early metal's d and 0.7 for a metal's p."}, "notes": ["Our DFT code projects the states on free atoms' orbitals, made orthogonal by Löwdin's method, and our own script averages over energy, so counts and shares are approximate.", "A shell's centre is the mean energy of the middle 80% of its filled states, over all its element's atoms, and its marks are the means around their 10% and 90% points. Its count includes its share of the bonds, so a formally empty shell has one too.", "Energies are from the Fermi level, and states are counted down to −12 eV, or −17 for La 5d. A shell may have gaps between its marks, so its centre is a mean and needn't be a level. Weight in a distant band can pull a mark far out, and the centre too.", "Densities of states are of both spins, and are converged to about 5%, except beside narrow peaks and in dips. Those at the Fermi level are averaged over about 0.1 eV, so beside a steep edge they take in its tail.", "The rest of the states lies in shells that aren't named, such as most elements' outer s, or in no orbital, as between the atoms. Most metals' empty p shells aren't projected on, so their neighbours' counts and shares take in part of that weight.", "The d shell of La is wide enough to take in part of the neighbours' states, so its weight in the filled states and at the Fermi level can be too high.", "The f shell of La is empty in the free atom, so its count is mixed in from other states, and its weight in the filled states and at the Fermi level depends much on the projection."], "values": {"filled_shells": {"La 5d": {"electrons_per_atom": 2.1, "centre_eV": -2.39, "lower_mark_eV": -5.1, "upper_mark_eV": -0.3}, "La 4f": {"electrons_per_atom": 0.2, "centre_eV": -2.46, "lower_mark_eV": -4.8, "upper_mark_eV": -0.3}, "Pd 4d": {"electrons_per_atom": 9.3, "centre_eV": -3.23, "lower_mark_eV": -4.6, "upper_mark_eV": -2.2}, "Ag 4d": {"electrons_per_atom": 9.8, "centre_eV": -5.02, "lower_mark_eV": -5.8, "upper_mark_eV": -3.7}}, "states_at_the_fermi_level_per_eV_per_atom": 0.41, "mean_states_per_eV_per_atom_in_ranges_from_the_fermi_level": {"−1.5 to 0 eV": 0.41, "−0.3 to 0 eV": 0.4, "0 to 0.3 eV": 0.47, "0 to 1.5 eV": 0.68}, "shares_at_the_fermi_level_percent": {"La 5d": 46, "Pd 4d": 8, "La 4f": 5, "Ag 4d": 3, "the rest": 37}, "states_at_the_fermi_level_per_eV_per_atom_of_its_element": {"La 5d": 0.66, "La 4f": 0.073, "Pd 4d": 0.12, "Ag 4d": 0.032}}, "structure": {"cell": {"a": 10.08, "b": 4.303, "c": 7.207, "beta": 98.27}, "sites": [["La", "4i", 0.3816, 0, 0.6708], ["Pd", "4i", 0.0962, 0, 0.6539], ["Ag", "2a", 0, 0, 0], ["Ag", "4i", 0.3063, 0, 0.1116]], "relaxed_in": "r²SCAN", "starting_structure": "a calculated one from the Alexandria database"}, "ground_state": {"method": "r²SCAN", "program": "our DFT code", "energy_above_hull_meV_per_atom": 36, "magnetic_order": "none"}, "notes_on_the_results": {"notes": ["Within 1.5 eV of the Fermi level the density of states, per eV and atom and averaged over about 0.1 eV, is highest (0.98) at the upper end of that range. Within 1.5 eV of the Fermi level it is lowest (0.28) at −1.00 eV."]}, "run_times": {"this_property": ["Our DFT code, r²SCAN single point with density of states (7 atoms, 405 k-points, 2,601-point k-mesh for the density of states): 42 s on 16 vCPUs (AMD EPYC)."]}}